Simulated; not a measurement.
{"formula": "Ca6CuIn3", "space_group": "P2_1/m", "property": "plasma frequency and Fermi velocity", "method": {"name": "r²SCAN", "program": "The DFT code and BoltzTraP2 26.3.1", "known_error": "In our tests on 28 metals, its plasma frequencies missed the measured ones by 13% in the median and were mostly too high, most of all in the magnets Fe and FeSn, at 1.7 and 2.6 times the measured."}, "notes": ["BoltzTraP2 interpolated the bands from 757 irreducible k-points. The sums over the Fermi surface are at 300 K, without spin–orbit coupling. The plasma frequency is Drude's, unscreened. All electrons are taken to have one mean free path λ, which isn't calculated. Correlations that make electrons heavier are left out."], "structure": {"cell": {"a": 9.41, "b": 5.358, "c": 12.385, "beta": 112.03}, "sites": [["Ca", "2e", 0.0219, 0.25, 0.4201], ["Ca", "2e", 0.265, 0.25, 0.0012], ["Ca", "2e", 0.3669, 0.25, 0.3601], ["Ca", "2e", 0.382, 0.25, 0.6516], ["Ca", "2e", 0.6528, 0.25, 0.1687], ["Ca", "2e", 0.8216, 0.25, 0.8428], ["Cu", "2e", 0.5438, 0.25, 0.91], ["In", "2e", 0.0775, 0.25, 0.7233], ["In", "2e", 0.737, 0.25, 0.526], ["In", "2e", 0.9773, 0.25, 0.1338]], "relaxed_in": "r²SCAN", "starting_structure": "a calculated one from the Alexandria database"}, "values": {"plasma_frequency_eV": 1.59, "rms_fermi_velocity_1e5_m_per_s": 2.73, "resistivity_times_mean_free_path_1e-16_ohm_m2": 56.9, "lowest_plasma_frequency_eV": 1.15, "highest_plasma_frequency_eV": 2.18, "resistivity_times_mean_free_path_along_best_axis_1e-16_ohm_m2": 32.3, "resistivity_times_mean_free_path_along_worst_axis_1e-16_ohm_m2": 99.2}, "ground_state": {"method": "r²SCAN", "program": "dft", "energy_above_hull_meV_per_atom": 65, "magnetic_order": "none"}, "notes_on_the_results": {"notes": ["The plasma frequency is 2.18 eV along b, 1.24 at 7° from the normal to the ab plane and 1.15 at 7° from a, with a root mean square of 1.59. On their own k-mesh, these sums have 0.37 states per eV and atom at the Fermi level.", "The resistivity times λ is 32.3 × 10⁻¹⁶ Ω m² along b, 85.4 along [101] and 99.2 at 16° from [10−1], with a harmonic mean of 56.9."]}, "run_times": {"this_property": ["r²SCAN single point with band energies, 7 runs (20 atoms, 96 k-points): from 40 s to 1.8 min (both of those: bands at 320 k-points) on 16 vCPUs, summing to 7.8 min.", "BoltzTraP2, band interpolation and Boltzmann transport, 4 runs (20 atoms): from 3 s (9 bands, 42 irreducible k-points) to 6 s (10 bands, 757 irreducible k-points) on 4 vCPUs (AMD EPYC), summing to 16 s.", "Together these used 2.1 vCPU-hours."]}}